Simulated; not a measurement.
{"formula": "SrIn4", "space_group": "I4/mmm", "property": "surface energy and work function", "of": {"face": "(1 1 2)", "termination": "In, with SrIn2 at 0.69 Å beneath it as cut"}, "method": {"name": "r²SCAN on a slab", "program": "dft", "known_error": "In our r²SCAN tests, work functions were 0.2 eV too low on average and up to 0.7 (37 faces of 16 crystals), and five elements' mean surface energies within 21% of measurement; compounds' are untested."}, "notes": ["The surface stress is rough: in our test on one face of a metal, it went from 0.8 to 1.9 N/m with the mesh and the thickness.", "The cut breaks 16.5 Sr–In (3.74 to 3.90 Å) and 12.4 In–In (2.95 to 3.47 Å) bonds per nm², for the two new faces together.", "The slab is bare and stoichiometric. A learned potential (PET-OMat) chose its cut and starting positions, from which r²SCAN relaxed it. A reconstruction may have been missed, and no other thickness was tried."], "structure": {"cell": {"a": 4.905, "c": 12.128}, "sites": [["Sr", "2a", 0, 0, 0], ["In", "4d", 0, 0.5, 0.25], ["In", "4e", 0, 0, 0.3856]], "relaxed_in": "r²SCAN", "starting_structure": "a calculated one from the Materials Project", "slab": {"atoms": 25, "thickness_A": 15.1, "surface_cell": {"a": 6.94, "b": 6.99, "gamma": 90.0}}}, "values": {"surface_energy_J_per_m2": 0.44, "work_function_eV": 3.75, "tensile_surface_stress_averaged_over_directions_N_per_m": 1.7, "outer_atoms_move_out_from_slab_middle_A": {"In": -0.2}}, "ground_state": {"method": "r²SCAN", "program": "dft", "energy_above_hull_meV_per_atom": 0, "magnetic_order": "none"}, "run_times": {"this_property": ["The learned potential PET-OMat, first guess at the structure, which DFT may not use (5 atoms): 11 s on 4 vCPUs (Intel Xeon).", "The learned potential PET-OMat, screening and relaxations of candidate slabs, 3 runs (at most 112 atoms): from 44 s (1 face) to 2.5 min (12 faces) on 16 vCPUs, summing to 4.2 min.", "r²SCAN relaxation in a fixed cell, 5 runs (cell with vacuum): from 22 s (15 atoms, 64 k-points, 6 steps) to 2.7 min (30 atoms, 32 k-points, 8 steps) on 16 vCPUs (AMD EPYC), summing to 6.1 min.", "r²SCAN single point, 7 runs: from 24 s (10 atoms, 900 k-points) to 68 s (40 atoms, 60 k-points, cell with vacuum) on 16 vCPUs (AMD EPYC), summing to 5.4 min.", "r²SCAN single point, 3 runs (5 atoms): from 40 s (1,584 k-points) to 59 s (1,408 k-points) on 4 vCPUs (AMD EPYC), summing to 2.6 min.", "Together these used 4.4 vCPU-hours.", "These runs were for 5 cuts of its faces together."]}}